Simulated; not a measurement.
{"formula": "RbK5Br6", "space_group": "C2/m", "property": "electric field gradients and quadrupole couplings", "method": {"name": "r²SCAN+rVV10", "program": "dft", "known_error": "In our tests on 74 crystals, 83 quadrupole couplings of various elements lay typically 10% from the measured ones, and within 25% four times in five, though small ones can be far off."}, "notes": ["The gradients are for atoms at rest. Vzz is the tensor's principal value of largest size. A coupling is the size of eQVzz/h, for the isotope's tabulated quadrupole moment Q (Stone, IAEA, INDC(NDS)-0833, 2021). A site's number counts its element's sites in the structure's order.", "The remaining notes are on the crystal's structure and ground state.", "The gap of a halide in r²SCAN+rVV10 is typically 25 to 35% too narrow, by our tests."], "caution": "Some of these results are doubtful; see the notes after them.", "values": {"sites": {"Rb": {"Vzz_1e21_V_per_m2": 0.139, "asymmetry": 0.17, "isotope": "87Rb", "quadrupole_coupling_size_MHz": 0.448, "highest_NQR_line_MHz": 0.225}, "K1": {"Vzz_1e21_V_per_m2": -0.43, "asymmetry": 0.93, "isotope": "39K", "quadrupole_coupling_size_MHz": 0.631, "highest_NQR_line_MHz": 0.358}, "K2": {"Vzz_1e21_V_per_m2": -0.179, "asymmetry": 0.08, "isotope": "39K", "quadrupole_coupling_size_MHz": 0.261, "highest_NQR_line_MHz": 0.131}, "K3": {"Vzz_1e21_V_per_m2": 0.27, "asymmetry": 0.31, "isotope": "39K", "quadrupole_coupling_size_MHz": 0.392, "highest_NQR_line_MHz": 0.199}, "Br1": {"Vzz_1e21_V_per_m2": -0.95, "asymmetry": 0.7, "Vzz_axis": "along its bonds to K and Rb", "isotope": "79Br", "quadrupole_coupling_size_MHz": 7.11, "highest_NQR_line_MHz": 3.83}, "Br2": {"Vzz_1e21_V_per_m2": -0.95, "asymmetry": 0.4, "Vzz_axis": "along its bonds to K and Rb", "isotope": "79Br", "quadrupole_coupling_size_MHz": 7.07, "highest_NQR_line_MHz": 3.63}}}, "structure": {"cell": {"a": 8.077, "b": 13.987, "c": 8.074, "beta": 109.49}, "sites": [["Rb", "2a", 0, 0, 0], ["K", "2d", 0, 0.5, 0.5], ["K", "4g", 0, 0.3329, 0], ["K", "4h", 0, 0.1649, 0.5], ["Br", "4i", 0.2563, 0, 0.746], ["Br", "8j", 0.2446, 0.3296, 0.7456]], "relaxed_in": "r²SCAN+rVV10", "starting_structure": "a calculated one from the Alexandria database"}, "ground_state": {"method": "r²SCAN+rVV10", "program": "dft", "energy_above_hull_meV_per_atom": 3, "magnetic_order": "none"}, "notes_on_the_results": {"notes": ["By Löwdin's projections, Br1's p orbital along the axis of Vzz holds 1.93 electrons, and the two across it 1.93 each on average; Br2's p orbital along the axis of Vzz holds 1.93 electrons, and the two across it 1.93 each on average. These counts move charge from anions to cations, so they compare only between sites with like neighbours, and to about 0.03 electron. In our tests an imbalance of under 0.2 electron followed the gradient poorly.", "Where the asymmetry is near 1, Vzz's sign and axis say little."]}, "run_times": {"this_property": ["r²SCAN+rVV10 single point with electric field gradients (12 atoms, 96 k-points): 12 s on 16 vCPUs (Intel Xeon).", "r²SCAN+rVV10 single point (12 atoms, 96 k-points): 14 s on 16 vCPUs (AMD EPYC).", "Together these used 6.9 vCPU-minutes."]}}